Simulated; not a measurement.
{"property": "binding of a point defect to a dislocation", "host": "SiC", "host_structure": "zinc-blende", "dislocation": "Lomer edge dislocation", "burgers_vector": "1/2⟨110⟩, 3.08 Å long", "line": "⟨110⟩", "glide_plane": "{001}", "core": "Si core", "form": "5/7 ring (rings as seen along the line)", "defect": "Sn in place of Si", "series": ["Substitutes for Si, and its vacancy, at the Lomer edge dislocation (Si core) in 3C-SiC, by defect", "Sn in place of Si at the dislocations of 3C-SiC, by dislocation"], "definition": "The defect's energy in the perfect crystal less that at its best place found at the core, each over the same cell without it, so that a positive value means attraction. The defect is defined by the atoms added and removed, and may take any shape. The main value has the Fermi level at the middle of each method's own gap, and on each side the charge that HSE06 makes stable there, among those found. The cores' own bands keep their filling.", "cell": "A periodic cell of 560 atoms, 12.3 Å long along the line, has two straight dislocations of opposite sign. Each lies 15 Å from the nearest other, and the cell was strained to cancel its mean stress, except along the line. The two cores are chemically unlike. One dislocation takes the defect.", "method": "Plane-wave PAW DFT in our DFT code, at 0 K, with no vibrations or spin–orbit coupling. Every run has a cutoff of 330 eV (the middle of its fade, and below the program's default for many elements) and Gaussian smearing of 0.01 eV. r²SCAN relaxed the structures, at its own lattice. The values in HSE06 and a dielectric-dependent r²SCAN hybrid (15.3% exact exchange, which is 1/ε∞ in r²SCAN) are single points on those. Each supercell's energy follows our DFT code's search for lower electronic states, magnetic ones included. The reference is a perfect supercell of 576 atoms with the same length along the line. Forces are under 0.02 eV/Å, at the k-point (¼, ¼, ¼). Charged cells have Kumagai and Oba's correction, with r²SCAN's static permittivity (a mean of 9.8), and the two cells are aligned by the potential at the atoms farthest from the cores. A charge counts only where our own test finds its carriers bound to the defect, and not spread through the cell or along a core. A carrier that only a hybrid's own relaxation would trap is missed.", "search": "At the core the learned potential PET-MAD made 53 relaxations, from unlike sites and from random leaps. At each charge of the main search another learned potential relaxed 30 starts. DFT relaxed 10 structures: the lowest of those and some sites picked for their strain or bonding, and at other charges its own lowest and some with a bond opened. The perfect crystal was searched likewise, with 3 in DFT.", "known_errors": "This kind of calculation missed its small check against measurements. In Si, r²SCAN binds neutral O 44% and neutral B 90% more strongly than measured, and neutral Au 53% more weakly, though measurements average over sites. A weaker check of sites, mostly against images of nitride alloys, passed with 9 of 10: in eight cases in GaN, AlN and diamond (four from one experiment) r²SCAN puts the solute on the observed side of the core, as its size alone would, and in GaN it picks the dislocation that gathers more Al, but not the one that gathers more Mg. Binding energies in other hosts, and the charge levels, are unchecked. In 15 repeats, a cell with 1.8 times the atoms changed r²SCAN's binding by 0.025 eV (3%) on average, and by up to 0.08 eV (20%) for a charged dopant in GaAs. In 5, a longer line changed it by 0.016 eV (1%) on average. In 29 random cases, two searches from different seeds, one twice as wide and neither with exchanges of atoms, gave main values within 0.05 eV in 25. For a vacancy and an interstitial in SiC they differed by 0.6 and 0.7 eV (19 and 66%). In 6 cases the energy at some charge differed by over 0.1 eV, so the other charges and the levels are less sure. On 67 bindings in 14 semiconductors, r²SCAN in VASP differed by 0.024 eV (2%) on average, and at most by 0.18 eV (43%), for Cu in InP. That leaves out five in which VASP ended in another spin state, and those in which it gave no value. In 58 tests of r²SCAN, PBEsol and RPBE on small cells, these settings gave forces within 0.5% of those at 600 eV with the default cores.", "doubts": ["Some of these results are doubtful; see the notes after them."], "charge": {"at_the_core": 0, "in_the_perfect_crystal": 0}, "binding_energy_eV": {"r²SCAN": 1.45, "HSE06": 1.43, "dielectric-dependent r²SCAN hybrid": 1.45}, "agreement": "All find attraction. They span 0.02 eV, or 1% of their mean size.", "by_charge": {"+2": {"r²SCAN at the core": "leaves holes in a band", "r²SCAN in the perfect crystal": "leaves holes in a band"}, "0": {"r²SCAN at the core": "4 C at 2.16–2.19 Å, 0.0 μB", "r²SCAN in the perfect crystal": "4 C at 2.09 Å, 0.0 μB", "binding_eV": {"r²SCAN": 1.45, "HSE06": 1.43}}, "−2": {"r²SCAN at the core": "leaves electrons in a band", "r²SCAN in the perfect crystal": "leaves electrons in a band"}}, "charge_levels": {"about": "Transitions between the charges that count, in eV above the perfect crystal's valence edge, so with no shallow, hydrogen-like ones. HSE06 has only the charges that r²SCAN makes stable in or near its gap, at the core or in the crystal. The core's are given only within the window in which the clean core stays neutral, as judged by the clean array's bands and by opening a bond to trap two carriers.", "r²SCAN": {"crystal's_gap": 1.72, "in_the_perfect_crystal": "none found", "window": [0.34, 1.66], "at_the_core": "none found", "binding_eV_with_the_Fermi_level_at_the_window's_ends": [1.45, 1.45]}, "HSE06": {"crystal's_gap": 2.23, "in_the_perfect_crystal": "none found", "window": [0.34, 2.18], "at_the_core": "none found", "binding_eV_with_the_Fermi_level_at_the_window's_ends": [1.43, 1.43]}}, "by_place": {"about": "r²SCAN's binding at each unlike place that it relaxed, with the charge 0 there and in the perfect crystal. ", "columns": ["x from the core's middle (Å)", "y", "the clean site's volume (% over the crystal's)", "nearest atoms", "binding (eV)"], "rows": [[0.0, 2.4, 12.6, "4 C at 2.16–2.19 Å", 1.45], [-1.8, 0.3, 14.5, "4 C at 2.14–2.27 Å", 1.4], [-3.2, 2.6, 5.4, "4 C at 2.11–2.16 Å", 0.62], [-7.8, 4.9, 0.0, "4 C at 2.07–2.11 Å", 0.01, "between the dislocations"], [-1.0, -2.1, 13.5, "3 C + 1 Si at 2.03–2.39 Å", -0.31], [0.0, -4.4, -11.1, "4 C at 2.03–2.04 Å", -1.65]]}, "structures_in_r²SCAN": {"about": "Of the main states. Atoms are given in Å from the guest, with z along the line, and at the core y normal to {001}. The crystal's nearest neighbours are 1.89 Å apart. A Löwdin charge depends on its basis, and suits only a comparison of the two places.", "clean_core": {"period_ang": 3.08, "in_6.16_ang_of_line": {"rings_of_3_4_5_or_7_atoms": {"5": 4, "7": 4}, "atoms_without_their_four_usual_neighbours": {"Si bonded to 3 C and 1 Si": 4}}, "shortest_and_longest_bonds_ang": {"Si–C": [1.8, 2.18], "Si–Si": [2.3, 2.3]}, "least_and_greatest_bond_angle_deg": [97, 129]}, "at_the_core": {"ang_from_the_core's_middle": 2.4, "side": "away from the extra half-plane (stretched)", "clean_site's_Voronoi_volume_percent_over_the_crystal's": 12.6, "clean_site's_neighbours": {"C": 4}, "electron's_potential_energy_at_the_clean_site_over_the_far_atoms'_eV": -0.27, "nearest_atoms": "4 C at 2.16–2.19 Å", "ang_off_its_site": 0.0, "host_atoms_that_moved_over_0.3_bonds": 0, "Lowdin_charge_e": 0.99, "moment_added_to_the_cell_muB": 0.0, "atoms": ["Sn 0.00 0.00 0.00", "C 0.00 -1.33 1.70", "C 0.00 -1.34 -1.70", "C 1.75 1.32 0.00", "C -1.75 1.32 0.00", "Si 0.00 -0.03 3.12", "Si 0.00 -0.03 -3.12", "Si 1.60 2.40 1.55", "Si -1.60 2.40 -1.55", "Si -1.60 2.40 1.55", "Si 1.60 2.40 -1.55", "Si -1.95 -2.18 -1.57", "Si 1.95 -2.18 -1.57", "Si -1.95 -2.18 1.57", "Si 1.95 -2.18 1.57", "Si -3.32 0.20 0.00", "Si 3.32 0.20 0.00"]}, "in_the_perfect_crystal": {"nearest_atoms": "4 C at 2.09 Å", "ang_off_its_site": 0.0, "host_atoms_that_moved_over_0.3_bonds": 0, "Lowdin_charge_e": 1.09, "moment_added_to_the_cell_muB": 0.0, "relaxation_volume_from_the_cell's_pressure_ang3": 9.6, "atoms": ["Sn 0.00 0.00 0.00", "C 0.99 -0.70 -1.70", "C 0.99 -0.70 1.70", "C 0.00 2.09 0.00", "C -1.97 -0.70 0.00", "Si 0.01 -0.01 3.12", "Si 0.01 -0.01 -3.12", "Si -2.72 -0.01 -1.56", "Si -2.72 -0.01 1.56", "Si -0.90 2.56 -1.56", "Si -0.90 2.56 1.56", "Si 1.80 2.56 0.00", "Si -1.82 -2.55 0.00", "Si 2.71 -0.01 -1.57", "Si 2.71 -0.01 1.57", "Si 0.91 -2.55 1.57", "Si 0.91 -2.55 -1.57"]}}, "notes_on_the_results": {"doubts": ["So whatever happens over about 5 Å from a core may owe more to the cell than to a lone dislocation."]}, "run_times": ["r²SCAN relaxation of the host alone in the dipole's cell, with a search for lower electronic states, in our DFT code (560 atoms): 261 s on 16 vCPUs (AMD EPYC).", "a search of a defect's sites and shapes, with the learned potential PET-MAD, 2 runs (560 to 576 atoms): 204 to 243 s each on 16 vCPUs (AMD EPYC, Intel Xeon).", "r²SCAN relaxation of the defect in the dipole's cell, with a search for lower electronic states, in our DFT code, 10 runs (560 atoms): 17 to 28 s each on one H100.", "relaxations with a learned potential, and not DFT, 6 runs (560 to 576 atoms): 4 to 8 s each on one shared H100.", "HSE06 single point of the defect in the dipole's cell, with a search for lower electronic states, in our DFT code (560 atoms): 30 s on one H100.", "HSE06 single point of the host alone in the dipole's cell, with a search for lower electronic states, in our DFT code (560 atoms): 32 s on one H100.", "r²SCAN relaxation of carriers that the clean core traps, in the dipole's cell, with a search for lower electronic states, in our DFT code, 2 runs (560 atoms): 277 to 365 s each on 16 vCPUs (AMD EPYC).", "dielectric-dependent r²SCAN hybrid single point of the defect in the dipole's cell, with a search for lower electronic states, in our DFT code (560 atoms): 39 s on one H100.", "dielectric-dependent r²SCAN hybrid single point of the host alone in the dipole's cell, with a search for lower electronic states, in our DFT code (560 atoms): 39 s on one H200.", "r²SCAN relaxation of the host alone in the perfect supercell, with a search for lower electronic states, in our DFT code (576 atoms): 245 s on 16 vCPUs (AMD EPYC).", "r²SCAN relaxation of the defect in the perfect supercell, with a search for lower electronic states, in our DFT code, 3 runs (576 atoms): 21 to 26 s each on one H100.", "HSE06 single point of the defect in the perfect supercell, with a search for lower electronic states, in our DFT code (576 atoms): 30 s on one H100.", "HSE06 single point of the host alone in the perfect supercell, with a search for lower electronic states, in our DFT code (576 atoms): 29 s on one H200.", "dielectric-dependent r²SCAN hybrid single point of the defect in the perfect supercell, with a search for lower electronic states, in our DFT code (576 atoms): 39 s on one H100.", "dielectric-dependent r²SCAN hybrid single point of the host alone in the perfect supercell, with a search for lower electronic states, in our DFT code (576 atoms): 36 s on one H200."]}